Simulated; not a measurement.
{"molecule": "YO", "what": "The cross section and rate for the ionisation of yttrium monoxide by electrons, with its polarisability, in the gas", "formula": "OY", "about": "Each species is calculated as one molecule in vacuum, in its lowest form found. Molecules are chosen to fill series, and some have never been made.", "series": ["The ions of MO, in the gas"], "method": {"structure": "The lowest form found of the neutral, a doublet, from starts that the learned potential OrbMol-v2 proposed. It was relaxed in ωB97X-D3(BJ), in PySCF.", "cross_section": "The binary-encounter-Bethe (BEB) model of Kim and Rudd (Phys. Rev. A 50, 3954), a formula with no fitted constant, on the binding and kinetic energies of Hartree–Fock orbitals from PySCF 2.15.1. Those are in def2-TZVP. The level with the largest share (99%) of the orbital that ωB97X-D3(BJ)'s ion lacks is moved to ωB97M-V's vertical ionisation energy, as is any that lies above that, and the others keep Hartree–Fock's energies, which are often too deep. The rates depend strongly on those levels, so they're rougher than the peak. It's the total over all the ions that a collision gives, but leaves out excitation followed by autoionisation. Orbitals of like energies are listed together. Atoms beyond Ne have that basis uncontracted, and SBKJC core potentials, after Huo and Kim (Chem. Phys. Lett. 319, 576). Ionisation from those cores is left out.", "on_G₀W₀'s_levels": "The same sum, on ωB97X-D3(BJ)'s orbitals in that basis, with their binding energies from PySCF's G₀W₀ (density-fitted, by analytic continuation), and with no level moved. Each estimates a band of the photoelectron spectrum, without spin–orbit coupling, though beyond about 20 eV a real band often breaks up into satellites. Levels that DFT puts deeper than 40 eV only keep DFT's energies, and are marked so. A level's make-up is Löwdin's, in the free atoms' orbitals. Each spin has levels of its own, which only roughly stand for the ion's multiplets.", "dipole_and_polarisability": "ωB97M-V without its VV10 term, in PySCF, with all electrons in x2c-TZVPPall and diffuse functions. The polarisability is the electronic part alone, from the dipole in small static fields."}, "checks_against_measurements": ["On 1 measured peak cross section of a transition metal's compound, BEB on Hartree–Fock's levels is off by 0.30 Å² (2.0%), but that is too few to judge. BEB on G₀W₀'s levels is off by 9.7%.", "The rates, and the cross sections away from the peak, aren't checked.", "On 23 measured first photoelectron bands of transition metals' compounds (mostly closed shells), G₀W₀ is off by a mean of 0.25 eV (2.6%) and at most 0.7 eV, which passes the limit of 5% that was set beforehand. Their deeper levels aren't checked.", "On 16 measured polarisabilities (of hydrides, halides, three metallocenes and OsO4), ωB97M-V is off by a mean of 0.31 Å³ (3.6%), which passes the limit of 6% that was set beforehand, as do its trends. It had no case like this one, so this counts as unchecked."], "vertical_ionisation_energy_eV": {"ωB97M-V": 6.05, "PBE0-D3(BJ)": 6.18, "r²SCAN-D4": 6.09, "B2GP-PLYP-D3(BJ)": 6.12, "CCSD(T)": 6.13}, "Hartree–Fock_orbitals_[binding_eV,kinetic_eV,electrons]": [[6.1, 6.8, 1, "moved to the ionisation energy"], [10.7, 60.2, 1], [10.8, 50.2, 2], [11.0, 51.8, 2], [11.0, 61.8, 1], [28.4, 74.5, 2], [35.4, 36.4, 4], [37.6, 42.3, 2], [60.6, 24.2, 2], [556.6, 794.6, 2]], "BEB_cross_section_Å²": {"8 eV": 0.945, "10 eV": 1.72, "12 eV": 2.51, "15 eV": 3.73, "20 eV": 5.07, "30 eV": 6.32, "50 eV": 7.07, "70 eV": 7.08, "100 eV": 6.7, "200 eV": 5.22, "500 eV": 3.06, "1000 eV": 1.86}, "its_peak": {"eV": 59, "Å²": 7.12}, "BEB_rate_coefficient_for_Maxwellian_electrons_m³_per_s": {"kT = 2 eV": {"value": 2e-15, "with_the_methods'_highest_and_lowest_ionisation_energies": [1.9e-15, 2e-15]}, "kT = 3 eV": {"value": 7.8e-15, "with_the_methods'_highest_and_lowest_ionisation_energies": [7.3e-15, 7.8e-15]}, "kT = 5 eV": {"value": 2.6e-14, "with_the_methods'_highest_and_lowest_ionisation_energies": [2.5e-14, 2.6e-14]}, "kT = 10 eV": {"value": 8.1e-14, "with_the_methods'_highest_and_lowest_ionisation_energies": [7.9e-14, 8.1e-14]}}, "on_G₀W₀'s_levels": {"G₀W₀_levels_[binding_eV,kinetic_eV,electrons,make-up]": [[6.3, 7.8, 1, "85% Y 5s"], [9.6, 61.6, 2, "78% O 2p"], [10.0, 52.5, 4, "80% O 2p"], [24.0, 79.2, 2, "72% O 2s"], [32.7, 37.3, 6, "93% Y 4p"], [53.5, 24.3, 2, "98% Y 4s", "DFT's"], [520.5, 793.9, 2, "100% O 1s", "DFT's"]], "BEB_cross_section_Å²": {"8 eV": 0.727, "10 eV": 1.48, "12 eV": 2.58, "15 eV": 3.92, "20 eV": 5.37, "30 eV": 6.78, "50 eV": 7.75, "70 eV": 7.8, "100 eV": 7.4, "200 eV": 5.77, "500 eV": 3.38, "1000 eV": 2.05}, "its_peak": {"eV": 62, "Å²": 7.84}, "BEB_rate_coefficient_for_Maxwellian_electrons_m³_per_s": {"kT = 2 eV": 1.8e-15, "kT = 3 eV": 7.4e-15, "kT = 5 eV": 2.7e-14, "kT = 10 eV": 8.5e-14}, "agreement": "Its first level, at 6.28 eV, is 4% above ωB97M-V's vertical ionisation energy. Its peak is 10% above that on Hartree–Fock's levels, and its rate at kT = 3 eV is 5% below theirs."}, "in_ωB97M-V": {"dipole_moment_D": 4.53, "mean_polarisability_Å³": 19.8}, "atoms_in_ωB97X-D3(BJ)_Å": "Y 0.000 0.000 0.000; O 0.324 0.652 1.632", "run_times": ["ωB97X-D3(BJ) relaxations of a neutral species, with its vibrations, and its single points in four functionals and with spin–orbit coupling, and its ions at that structure, its Hartree–Fock orbitals and its dipole in small fields, in PySCF (2 atoms): 109 s on 4 vCPUs (AMD EPYC).", "ωB97X-D3(BJ) single points of a neutral and its cation, with the neutral's Hartree–Fock orbitals and G0W0 levels, in PySCF (2 atoms): 15 s on 4 vCPUs (AMD EPYC)."]}